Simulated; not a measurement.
{"formula": "CaLaNi", "space_group": "Immm", "property": "magnetic moments under pressure", "method": {"name": "r²SCAN+rVV10, from cells of slightly less and more volume with the shape and atoms relaxed, at 0 K", "program": "dft", "known_error": "In our tests of r²SCAN on three strongly magnetic metals, the net moment's fall with pressure was within 12% of the measured one in two of them, but three times too small in YFe₂, and in 29 crystals whose d ln m/d ln V was 1 or more, another meta-GGA found no magnetic order in half, and typically differed by a factor of two in the rest."}, "notes": ["Its molecules, chains or layers are only weakly bound to one another, so the modulus, and any slope per GPa, is rough.", "The remaining notes are on the crystal's structure and ground state.", "r²SCAN+rVV10 can give a metal moments that are too large, or that the real one lacks, and can choose the wrong order."], "caution": "Some of these results are doubtful; see the notes after them.", "structure": {"cell": {"a": 3.774, "b": 7.025, "c": 13.066}, "sites": [["Ca", "4i", 0, 0, 0.2666], ["La", "4g", 0, 0.2429, 0], ["Ni", "4j", 0.5, 0, 0.097]], "relaxed_in": "r²SCAN+rVV10", "starting_structure": "a calculated one from the Alexandria database"}, "values": {"log_moment_slope_with_log_volume": null, "hydrostatic_bulk_modulus_GPa": 26.0}, "ground_state": {"method": "r²SCAN+rVV10", "program": "dft", "energy_above_hull_meV_per_atom": 90, "magnetic_order": "ferromagnetic", "kind_of_order_is_decided_in_this_method": false}, "notes_on_the_results": {"notes": ["With 2% less and more volume (steps of 0.02 in ln V), and the shape and atoms relaxed, in the same magnetic order, the pressure changes by +0.54 and −0.50 GPa, which is a bulk modulus of 26.0 GPa. Each 1% of volume changes a by 0.16%, b by 0.51% and c by 0.33%.", "The integral of the spin density's size, which is 0.26 μB per atom, changes by −0.20% when squeezed and by −0.47% when stretched. Those make no single slope, as where the spin state changes. The squeezed side alone gives a d ln m/d ln V of 0.10 and the stretched side −0.23, and neither counts as a result.", "Its elastic constants didn't settle whether the structure is mechanically stable, and these results are for it with its symmetry kept.", "The remaining notes are on the crystal's structure and ground state.", "Another structure of this formula, one from Alexandria in space group Cmcm, lies 78 meV per atom below the crystal."]}, "run_times": {"this_property": ["r²SCAN+rVV10 relaxation in a fixed cell, 8 runs (6 atoms, 540 k-points, spin-polarised): from 36 s (3 steps) to 81 s (4 steps) on 16 vCPUs (Intel Xeon), summing to 7.3 min."]}}